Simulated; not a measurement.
{"property": "XPS core-level shifts at a defect", "host": "wurtzite AlN", "formula": "AlN", "space_group": "P6_3mc", "defect": "Ga on a site of Al next to Ga on a site of Al", "symbol": "Ga_Al–Ga_Al(0)", "charge": 0, "series": ["Core-level shifts of Ga in wurtzite AlN", "Core-level shifts of the host's atoms around a guest on a site of Al next to Ga on a site of Al in wurtzite AlN"], "method": "Every value is calculated by DFT, and not measured, in the plane-wave PAW program VASP 6.6.1. The cell has 160 sites, on a lattice from r²SCAN in our DFT code, with one mean-value k-point, a cutoff of 410 eV, a finer grid for the density than usual and the PAW files Al_GW, Ga_d_GW and N. The start is the lowest state of this charge in an earlier search of many sites, shapes and spins, in r²SCAN and HSE06. Its relaxation is in the meta-GGA r²SCAN, as a closed shell. That state's bonds, charges and core levels are used to choose at most three atoms, within 5.5 Å of the defect. On that structure, r²SCAN, the screened hybrid HSE06 and the GGA PBEsol give each one's binding energy as the difference of two total energies (ΔSCF), without and with a whole core hole. Its electron leaves the cell, the valence electrons relax, and the atoms and the other core electrons are held. The hole has no spin, and there is no spin–orbit coupling. Such an energy holds a constant of the PAW file, so only its shift is given, from a reference in the same supercell. Our own code aligns each cell with the perfect one by its far atoms' core levels, and takes out the potential of a charged defect's images, as Kumagai and Oba's point charges (Phys. Rev. B 89, 195205) in the crystal's calculated static permittivity. Bader charges are from critic2, with the smooth valence density summed in the whole density's basins, so they can differ from all-electron ones. The warm-ups start from neutral atoms' density, which in a charged cell draws a harmless warning from VASP's mixer (BRMIX).", "definitions": "A positive shift is to a higher binding energy. It's that between two peaks of one sample, with one Fermi level, in the limit of few defects. A defect that moves the Fermi level also moves all the peaks together, which isn't counted. A charged defect's own potential is counted, with no screening by free carriers or by a nearby defect of the other sign. The initial-state part is from the Kohn–Sham core level in the ground state, and the screening part is the rest, which is negative where the electrons screen the hole better than at the reference. The final state is the one that an SCF with a closed shell reached, and there are no satellites, widths or intensities. Few atoms lie beside a dilute defect, so a shift doesn't show that its peak could be seen. A small v is a vacancy.", "lab_check": "This method missed its lab check, whose mark was a mean miss of 25%. On 36 shifts of a host's atom with one or two known bonds changed, r²SCAN's mean miss was 0.63 eV, or 56% of the measured shifts' mean size (59% in HSE06 and 52% in PBEsol). Of the 34 that were measured at 0.3 eV or more, it gave 33 the right sign and 1 almost no shift, but it gave the smaller shift of Si–H in silicon the wrong sign. All are lines of O, C, Si, Ge or As, so no metal's line was checked, and none was measured at a lone defect in a bulk crystal. They are of the same bond at a surface, at an interface or in a film, where its strain, screening and charge differ. Our shift was too large in 13 of the 14 where our defect was charged (mostly O–H), and too small in 15 of the 22 where it was neutral. On 6 shifts between two forms of a guest, mostly in heavily doped or implanted samples, r²SCAN's mean miss was 2.55 eV (89%), with every sign right. Most of that miss is from two shifts in SiO₂ between forms of opposite charge, which it made about 2.5 times too large.", "known_error": "In our tests in r²SCAN, a cell about twice as large moved 35 shifts at 16 charged defects by a mean 0.02 eV (1.5% of their mean size) and at most 0.08, and 12 shifts at 6 neutral ones by a mean 0.04 eV (6%) and at most 0.15, at a deep defect in silicon. A cutoff of 600 eV with harder PAW files for the light elements moved 20 shifts by a mean 0.01 eV (0.7%). Like atoms' core levels in the perfect cells differ by up to 0.04 eV, and mostly by under 0.01, so a shift of under 0.1 eV means little. Searching 61 defects again, with three times the random moves, found a lower state at 7 of their 183 stable charges (4%).", "lines": [{"line": "Ga 2p", "atom": "Ga1", "which": "the defect's own Ga", "neighbours_in_r²SCAN": "4 N at 1.94 to 1.95 Å", "Bader_charge_in_r²SCAN_e": 1.6, "against": "the line of Ga_Al(0) in the same crystal", "shift_eV": {"r²SCAN": -0.04, "HSE06": -0.03, "PBEsol": -0.03}, "agreement_between_methods": "The three methods agree that it's within 0.1 eV of zero. They span 0.01 eV.", "parts_in_r²SCAN_eV": {"initial_state": -0.04, "screening": 0.0}, "alignment_and_images_included_in_r²SCAN_eV": 0.0, "reference_sites_in_r²SCAN": [{"neighbours": "4 N at 1.94 to 1.95 Å", "Bader_charge_e": 1.6}]}, {"line": "N 1s", "atom": "N3", "which": "the N whose bonds the defect changes most, or one of several such, which is on or near a site of its own, 1.9 Å from the nearest part of the defect", "neighbours_in_r²SCAN": "2 Al at 1.87 Å and 2 Ga at 1.94 to 1.95 Å", "Bader_charge_in_r²SCAN_e": -2.02, "against": "the line of N in the perfect crystal", "shift_eV": {"r²SCAN": 0.1, "HSE06": 0.11, "PBEsol": 0.14}, "agreement_between_methods": "The three methods don't settle the sign, as at least one is within 0.1 eV of zero. They span 0.04 eV, or 34% of their mean size.", "parts_in_r²SCAN_eV": {"initial_state": 0.37, "screening": -0.27}, "alignment_and_images_included_in_r²SCAN_eV": 0.01, "reference_sites_in_r²SCAN": [{"neighbours": "4 Al at 1.89 to 1.90 Å", "Bader_charge_e": -2.41}]}], "structure_in_r²SCAN": {"shape": "One Ga lies on a 4-fold site of Al, with 4 N at 1.94 to 1.95 Å. One Ga lies on a 4-fold site of Al, with 4 N at 1.94 to 1.95 Å. Those two atoms are 3.10 Å apart.", "largest_force_eV_per_Å": 0.02, "triplet_above_the_closed_shell_at_this_structure_and_k_point_eV": 5.6, "nearest_and_most_shifted_atoms": {"columns": "atom, x, y and z (Å from the defect's middle), Bader charge (e), and initial-state shift (eV; Al 2p, Ga 2p and N 1s) from its own site in the perfect crystal, or for one of the defect's own atoms from its reference", "rows": ["Ga1 0.783 0.453 -1.257 +1.60 -0.04", "Ga2 -0.783 -0.453 1.257 +1.60 -0.01", "N3 0.819 0.474 0.689 -2.02 +0.37", "N4 2.376 -0.473 -1.867 -2.21 +0.16", "N5 0.779 2.297 -1.866 -2.21 +0.16", "N6 -0.775 -2.290 0.628 -2.21 +0.19", "N7 -2.370 0.474 0.628 -2.21 +0.18", "N8 -0.816 -0.471 -1.861 -2.21 +0.19", "N9 -0.778 -0.449 3.208 -2.22 +0.18", "Al10 -0.776 -2.251 3.743 +2.41 -0.03", "Al11 -2.337 0.455 3.744 +2.41 -0.03", "Al12 0.785 0.454 3.741 +2.41 -0.01", "N13 0.779 0.450 -4.333 -2.41 +0.02", "Al14 0.779 2.251 -3.756 +2.41 -0.03", "Al15 2.337 -0.451 -3.757 +2.41 -0.04", "Al16 -0.779 -0.449 -3.755 +2.41 -0.02", "Al17 -2.342 0.453 -1.263 +2.41 -0.07"]}, "references": {"Ga_Al(0)": "One Ga lies on a 4-fold site of Al, with 4 N at 1.94 to 1.95 Å."}, "primitive_cell_Å": ["3.1071 0.0000 0.0000", "-1.5536 2.6908 0.0000", "0.0000 0.0000 4.9789"], "supercell_matrix": [[-4, 0, 0], [1, -2, 2], [2, 5, 0]], "nearest_image_Å": 12.4}, "run_times": ["r²SCAN relaxation in VASP, with core levels and a triplet's single point, 2 runs (160 atoms): 457 to 936 s each on 16 vCPUs (AMD EPYC).", "r²SCAN relaxation of the perfect cell in VASP, with core levels (160 atoms): 212 s on 16 vCPUs (AMD EPYC).", "r²SCAN single point in VASP, and its Bader charges in critic2, 3 runs (160 atoms): 313 to 478 s each on 16 vCPUs (AMD EPYC, Intel Xeon).", "r²SCAN single points without a core hole and with each, in VASP, from a semilocal warm-up, 3 runs (160 atoms): 349 to 634 s each on 16 vCPUs (AMD EPYC, Intel Xeon).", "HSE06 single point without a core hole, in VASP, from a semilocal warm-up, 3 runs (160 atoms): 625 to 787 s each on 16 vCPUs (AMD EPYC, Intel Xeon).", "HSE06 single point with a core hole, in VASP, from a semilocal warm-up, 4 runs (160 atoms): 332 to 637 s each on 16 vCPUs (AMD EPYC, Intel Xeon).", "PBEsol single points without a core hole and with each, in VASP, from a semilocal warm-up, 3 runs (160 atoms): 110 to 386 s each on 16 vCPUs (AMD EPYC).", "PBEsol single point without a core hole, in VASP, from a semilocal warm-up (160 atoms): 184 s on 16 vCPUs (AMD EPYC)."]}